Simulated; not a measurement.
{"reaction": "TaF5 + SiH4 → TaHF4 + SiH3F", "what": "Exchange of F in tantalum pentafluoride with SiH4, giving the hydride and SiH3–F, in the gas", "about": "Each species is calculated as one uncharged molecule in vacuum, in its lowest form found, whatever its form in a real solid, liquid or vapour. Molecules are chosen to fill series, and some have never been made.", "series": ["Exchange of F in MF5 with SiH4, giving the hydride and SiH3–F, in the gas", "Exchange of X in TaX5 with SiH4, giving the hydride and SiH3–X, in the gas", "Exchange of F in TaF5 with a co-reactant, in the gas"], "method": {"program": "Our DFT code, in Gaussian basis sets, with all electrons and scalar relativity (X2C).", "structures": "Shapes, conformers and spins were searched with the learned potential OrbMol-v2. The lowest few of each spin were then relaxed in PBE0-D3(BJ), which also gave the harmonic vibrations. That used x2c-TZVPPall on C and H, and the energies' basis on other atoms.", "energies": "Single points on those structures, each with a search for lower electronic states, in x2c-TZVPPall (quadruple zeta from K on) with added diffuse functions, and with no counterpoise correction. Open shells are unrestricted, and so is a singlet where that lowers it. Each species has the spin that is lowest in ωB97M-V, which is the main method. ωB97M(2) is a double hybrid.", "CCSD(T)": "On restricted Hartree–Fock orbitals, in x2c-TZVPPall, plus MP2's change on going to x2c-QZVPPall with added diffuse functions. Hf to Hg instead have cc-pwCVTZ-PP and cc-pwCVQZ-PP, with core potentials. The valence is correlated, with any shells just under it, and the rest is frozen. It isn't extrapolated to a complete basis.", "ωB97M-V in PySCF": "A repeat in a second code, PySCF, on the same structures, in def2-TZVPPD, which has core potentials beyond Kr and otherwise no relativity.", "thermal_terms": "An ideal gas at 1 bar, of rigid rotors with PBE0-D3(BJ)'s unscaled harmonic vibrations. The entropy of modes under about 100 cm⁻¹ is damped by Grimme's formula. Only one conformer counts, so entropies and free energies of floppy molecules are rough. All the methods share these terms, and the spin–orbit shift.", "charges_and_bond_orders": "Intrinsic charges and spin populations come from our DFT code's own form of intrinsic atomic orbitals, and bond orders are Wiberg–Mayer indices in similar orbitals.", "spin_orbit_coupling": "Its shift is that of self-consistent two-component PBE0, in a triple-zeta basis with spin–orbit core potentials on heavy atoms. A light degenerate radical has its first-order lowering instead, and a free F, Cl or Br atom has its hydride's shift plus that lowering (an atom's from our DFT code's built-in PBE atom)."}, "check_against_measurements": "This reaction counts as unchecked, as the check had too few cases like it. On 30 measured exchange enthalpies (nearly all the mean, per ligand, of replacing all of a centre's halides, methyls or hydrides with HF or water), ωB97M-V is off by a mean of 5 kJ/mol (11%), and passes the marks that were set beforehand.", "check_of_the_search": "Of 139 random reactions that were searched again, with 2.5 times the effort and other random starts, 0 of 263 species and 2 of 32 saddles came out over 4 kJ/mol lower. The largest fall in a barrier was 41 kJ/mol (13%). The reaction enthalpies moved by a mean of 0.1 kJ/mol (0.04%). That leaves out 1 whose repeat hadn't ended.", "products_less_reactants": {"enthalpy_at_298_K_kJ_per_mol": {"ωB97M-V": 47.7, "PBE0-D3(BJ)": 52.4, "r²SCAN-D4": 58.7, "ωB97M(2)": 49.6, "CCSD(T)": 51.6, "ωB97M-V in PySCF": 51.2}, "agreement": "The 6 values agree on its sign. They span 11 kJ/mol, or 23% of ωB97M-V's.", "its_parts_kJ_per_mol": {"ωB97M-V electronic energy": 46.6, "spin–orbit shift": -0.7, "PBE0-D3(BJ) zero-point energy": 3.9, "heating to 298 K": -2.0}, "PBE0-D3(BJ)_entropy_at_298_K_J_per_mol_K": 24, "ωB97M-V_Gibbs_energy_at_1_bar_kJ_per_mol": {"298 K": 41, "500 K": 35, "700 K": 31}, "D3(BJ)_dispersion's_part_of_PBE0's_value_kJ_per_mol": 0.3}, "barrier": {"path": "One step, in the reactant's spin, in which one molecule of silane passes a hydrogen to the centre and takes the ligand, through a four-membered ring. No other mechanism was searched, and one may be faster.", "search": "It's the lowest found in 16 tries with the learned potential OrbMol-v2, refined in PBE0-D3(BJ). It was followed downhill to both sides in PBE0-D3(BJ) too.", "check_against_measurements": "This kind of step is unchecked, as the check had no such case. A check on 9 measured activation energies (of β-hydride elimination from alkyls of B, Al and Ga, and of the decay of SiH4, Si2H6 and GeH4) missed its marks, as only 5 gave a saddle in PBE0. With ωB97M-V added for such saddles, 9 of the same cases give one, and ωB97M-V is off by a mean of 10 kJ/mol (6.3%), and most on Si2H6, whose saddle lies under its products. Its changes between like molecules are 83% off, and too few are clear for a verdict.", "from_the_separate_reactants_to_the_saddle_without_tunnelling": {"enthalpy_at_298_K_kJ_per_mol": {"ωB97M-V": 68.3, "PBE0-D3(BJ)": 70.3, "r²SCAN-D4": 69.2, "ωB97M(2)": 69.4, "CCSD(T)": 72.9, "ωB97M-V in PySCF": 69.1}, "agreement": "The 6 values agree on its sign. They span 5 kJ/mol, or 7% of ωB97M-V's.", "its_parts_kJ_per_mol": {"ωB97M-V electronic energy": 63.4, "spin–orbit shift": 0.2, "PBE0-D3(BJ) zero-point energy": 8.4, "heating to 298 K": -3.7}, "PBE0-D3(BJ)_entropy_at_298_K_J_per_mol_K": -134, "ωB97M-V_Gibbs_energy_at_1_bar_kJ_per_mol": {"298 K": 108, "500 K": 137, "700 K": 165}, "D3(BJ)_dispersion's_part_of_PBE0's_value_kJ_per_mol": -9.7}, "saddle_in_PBE0-D3(BJ)": {"imaginary_wavenumber_cm⁻¹": 287, "breaking": [{"bond": "Si–H", "length_Å": 1.714, "order": 0.42}, {"bond": "Ta–F", "length_Å": 2.076, "order": 0.39}], "forming": [{"bond": "Ta–H", "length_Å": 1.893, "order": 0.4}, {"bond": "F–Si", "length_Å": 1.867, "order": 0.32}], "moving_hydrogen's_intrinsic_charge_e": -0.24, "centre's_intrinsic_charge_e": 2.14, "atoms_Å": "Ta 0.000 0.000 0.000; F 1.471 0.715 0.891; F -1.358 -0.191 -1.268; F -1.168 0.764 1.202; F 0.184 -1.766 0.501; F 1.301 -0.522 -1.530; Si 1.430 1.071 -2.496; H 0.411 1.433 -1.167; H 0.653 2.207 -3.073; H 1.634 0.189 -3.671; H 2.680 1.572 -1.898"}}, "rates": {"method": "Transition-state theory for this one path, with no tunnelling or recrossing, for a free precursor molecule in 100 Pa of the co-reactant. It's capped where the step or its reverse would outrun the collisions of hard spheres 5 Å across. It's the forward rate alone, in the high-pressure limit, so a small molecule at a reactor's pressure can be far slower, and a surface far faster. The rates aren't checked against measurements, and an error of 10 kJ/mol changes one 8-fold at 300 °C. The methods share their entropies, whose error can be tenfold too, and isn't in the spread.", "200 °C": {"log10_of_the_rate_per_s": {"ωB97M-V": -4.7, "PBE0-D3(BJ)": -4.9, "r²SCAN-D4": -4.8, "ωB97M(2)": -4.8, "CCSD(T)": -5.2}, "spread_across_methods_in_powers_of_ten": 0.5, "in_ωB97M-V": {"set_by": "the saddle", "ΔH_kJ_per_mol": 69, "log10_of_the_prefactor_of_exp(−ΔH/RT)_per_s": 2.9}}, "300 °C": {"log10_of_the_rate_per_s": {"ωB97M-V": -3.3, "PBE0-D3(BJ)": -3.5, "r²SCAN-D4": -3.4, "ωB97M(2)": -3.4, "CCSD(T)": -3.7}, "spread_across_methods_in_powers_of_ten": 0.4, "in_ωB97M-V": {"set_by": "the saddle", "ΔH_kJ_per_mol": 69, "log10_of_the_prefactor_of_exp(−ΔH/RT)_per_s": 3.0}}, "400 °C": {"log10_of_the_rate_per_s": {"ωB97M-V": -2.4, "PBE0-D3(BJ)": -2.5, "r²SCAN-D4": -2.4, "ωB97M(2)": -2.4, "CCSD(T)": -2.7}, "spread_across_methods_in_powers_of_ten": 0.4, "in_ωB97M-V": {"set_by": "the saddle", "ΔH_kJ_per_mol": 70, "log10_of_the_prefactor_of_exp(−ΔH/RT)_per_s": 3.0}}}, "species": [{"species": "TaF5", "name": "tantalum pentafluoride", "formula": "F5Ta", "spin": "singlet", "starts_relaxed": {"by the learned potential": 16, "by DFT, until clearly higher": 3}, "in_PBE0-D3(BJ)": {"bonds_to_the_centre": [{"ligand": "F", "count": 2, "distances_Å": {"Ta–F": 1.873}, "bond_order": 0.8, "relaxed_force_constant_N_per_m": 454, "ligand's_intrinsic_charge_e": -0.48}, {"ligand": "F", "count": 3, "distances_Å": {"Ta–F": 1.839}, "bond_order": 0.87, "relaxed_force_constant_N_per_m": 495, "ligand's_intrinsic_charge_e": -0.44}], "angles_degrees": {"F–Ta–F": [90, 120, 180]}, "centre's_charge_e": {"intrinsic": 2.27, "Bader": 3.25}, "dipole_moment_D": 0.01, "highest_filled_level_eV": -12.26, "orbital_gap_eV": 9.85, "zero_point_energy_kJ_per_mol": 29.5, "entropy_at_298_K_J_per_mol_K": 350, "strongest_harmonic_infrared_bands_[cm⁻¹,km/mol]": [[105, 9], [208, 47], [241, 27], [664, 292], [715, 344]], "atoms_Å": "Ta 0.000 0.000 0.000; F 1.099 0.159 1.508; F -1.099 -0.156 -1.509; F -0.525 1.751 0.200; F -0.945 -1.343 0.828; F 1.469 -0.407 -1.029"}}, {"species": "SiH4", "name": "silane", "formula": "H4Si", "smiles": "[SiH4]", "spin": "singlet"}, {"species": "TaHF4", "name": "tetrafluorohydridotantalum", "formula": "HF4Ta", "spin": "singlet", "starts_relaxed": {"by the learned potential": 16, "by DFT, until clearly higher": 3}, "in_PBE0-D3(BJ)": {"bonds_to_the_centre": [{"ligand": "H", "count": 1, "distances_Å": {"Ta–H": 1.739}, "bond_order": 0.87, "relaxed_force_constant_N_per_m": 226, "ligand's_intrinsic_charge_e": -0.2}, {"ligand": "F", "count": 2, "distances_Å": {"Ta–F": 1.866}, "bond_order": 0.83, "relaxed_force_constant_N_per_m": 464, "ligand's_intrinsic_charge_e": -0.46}, {"ligand": "F", "count": 2, "distances_Å": {"Ta–F": 1.841}, "bond_order": 0.87, "relaxed_force_constant_N_per_m": 496, "ligand's_intrinsic_charge_e": -0.44}], "angles_degrees": {"F–Ta–F": [93, 126, 166], "F–Ta–H": [83, 117]}, "centre's_charge_e": {"intrinsic": 2.01, "Bader": 3.01}, "dipole_moment_D": 0.17, "highest_filled_level_eV": -10.06, "orbital_gap_eV": 7.68, "zero_point_energy_kJ_per_mol": 43.2, "entropy_at_298_K_J_per_mol_K": 340, "strongest_harmonic_infrared_bands_[cm⁻¹,km/mol]": [[223, 20], [669, 298], [733, 31], [757, 193], [1976, 124]], "atoms_Å": "Ta 0.000 0.000 0.000; H -0.518 0.851 -1.426; F -0.108 1.696 0.771; F -1.320 -0.689 1.082; F 1.815 -0.125 0.281; F -0.030 -1.471 -1.148"}}, {"species": "SiH3F", "name": "fluorosilane", "formula": "H3FSi", "spin": "singlet", "starts_relaxed": {"by the learned potential": 16, "by DFT, until clearly higher": 3}, "in_PBE0-D3(BJ)": {"bonds_to_the_centre": [{"ligand": "H", "count": 3, "distances_Å": {"Si–H": 1.481}, "bond_order": 0.93, "relaxed_force_constant_N_per_m": 290, "ligand's_intrinsic_charge_e": -0.15}, {"ligand": "F", "count": 1, "distances_Å": {"Si–F": 1.601}, "bond_order": 0.66, "relaxed_force_constant_N_per_m": 518, "ligand's_intrinsic_charge_e": -0.57}], "angles_degrees": {"F–Si–H": [108], "H–Si–H": [111]}, "centre's_charge_e": {"intrinsic": 1.01, "Bader": 2.88}, "dipole_moment_D": 1.3, "highest_filled_level_eV": -9.79, "orbital_gap_eV": 9.32, "zero_point_energy_kJ_per_mol": 71.4, "entropy_at_298_K_J_per_mol_K": 239, "strongest_harmonic_infrared_bands_[cm⁻¹,km/mol]": [[717, 103], [871, 65], [954, 155], [979, 183], [2250, 287]], "atoms_Å": "Si 0.000 0.000 0.000; H 0.004 1.118 -0.970; H -0.949 0.270 1.104; H 1.362 -0.237 0.529; F -0.480 -1.324 -0.762"}}], "run_times": ["search over shapes, conformers and spins, with the learned potential OrbMol-v2, 4 runs (5 to 6 atoms): 10 to 14 s each on 4 vCPUs (AMD EPYC, Intel Xeon).", "PBE0-D3(BJ) relaxations and vibrations, in our DFT code, 4 runs (5 to 6 atoms): 10 to 268 s each on 4 vCPUs (AMD EPYC).", "single points in four functionals, with PBE0's charges and bond orders, in our DFT code, 4 runs (5 to 6 atoms): 12 to 64 s each on 4 vCPUs (AMD EPYC).", "PBE0 single points without and with spin–orbit coupling, in our DFT code, 5 runs (5 to 11 atoms): 2 to 16 s each on 4 vCPUs (AMD EPYC).", "CCSD(T) in a triple-zeta basis, and MP2 in a quadruple-zeta one, in our DFT code, 2 runs (6 to 11 atoms): 29 to 170 s each on 16 vCPUs (AMD EPYC).", "CCSD(T) in a triple-zeta basis, and MP2 in a quadruple-zeta one, in our DFT code, 2 runs (5 atoms): 4 to 5 s each on 4 vCPUs (AMD EPYC).", "CCSD(T) in a triple-zeta basis, and MP2 in a quadruple-zeta one, in our DFT code (6 atoms): 41 s on 8 vCPUs (AMD EPYC).", "search for the saddle point, with the learned potential OrbMol-v2 (11 atoms): 136 s on 4 vCPUs (AMD EPYC).", "PBE0-D3(BJ) saddle search and vibrations, in our DFT code (11 atoms): 369 s on 8 vCPUs (AMD EPYC).", "single points in four functionals, with PBE0's charges and bond orders, in our DFT code (11 atoms): 70 s on 8 vCPUs (AMD EPYC)."]}